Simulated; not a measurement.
{"title": "A matched pair for the selective deposition of Mo: Mo(CO)₆, with OctPO₃H₂ as the inhibitor, on Mo(110) and on SiO₂", "precursor": "Mo(CO)₆ [hexacarbonylmolybdenum]", "inhibitor": "OctPO₃H₂ [octylphosphonic acid]", "co-reactant": "H₂ [hydrogen]", "series": ["Selective deposition: Mo(CO)₆ [hexacarbonylmolybdenum], after each inhibitor, on two surfaces. The first is bare Mo(110), and the second is amorphous SiO₂ with 4.1 OH per nm²"], "method": "Plane-wave PAW DFT, on periodic slabs. Learned potentials quenched any glass and proposed the poses and paths, and r²SCAN+rVV10 refined the lowest, so it gives the structures, bond lengths and charges. The other functionals' energies are single points on those structures, with hybrids only where the slab has a gap. A lower pose or path may exist, and only a few sorts of first reaction were searched. On a layer those were up to three sorts at what is left of the surface, and one attack on the inhibitor.", "known_errors": "Such calculations failed our test of whether they predict a measured selectivity. A kinetic rule, which we fixed beforehand, turned their energies into a call of growth on one surface, on the other, or with no selectivity. It was right for 22 of 50 published cases (44%), where always saying “no selectivity” is right for 25. Of the 25 selective cases it got 6 and had 3 backwards, and it called 9 of the other 25 selective. Where all the functionals agreed it was right for 19 of 38. On 24 further cases it got 11, as does that same guess. This tests the slabs, the energies and that rule together, and says nothing of any one energy's accuracy. The simpler comparisons of rates that are given here weren't tested themselves, and neither they nor the methods' agreement should be read as a forecast of whether or where a film grows. Each surface is one small, ideal patch, which is taken to stay as it is. A rate is that of the most reactive site that was found, however scarce, so a face with few such sites can seem as reactive as one with many. Steps, grain boundaries, dirt, later reactions, the precursor's decomposition in the gas and the growth of nuclei are left out, so a ratio of first steps' rates isn't a film's selectivity. This method's transition states missed our check against measurements: r²SCAN+rVV10 put 18 of 19, mostly of small molecules on silicon and metals, lower against the gas than experiments do, and was off by 0.38 eV on average (76% of their mean size, or 3.7 decades in a rate at 250 °C), and rev-vdW-DF2 by 0.30 eV (59%). A second check judged r²SCAN+rVV10's mean errors by pass marks that we fixed beforehand. Its measurements are mostly of small molecules, and its desorptions mostly of weakly bound ones, near 200 K. The 55 free-energy barriers to desorption from metals were 22% off, mostly too high, which passes, but is no better than guessing one value for all (rev-vdW-DF2 was 30% off, mostly too low, and misses). Without Au and Ag r²SCAN+rVV10's error is 32%, which would miss. The 31 on bare oxides and graphite were 18% off, which passes (rev-vdW-DF2 was 29% off, and misses). The 20 prefactors of desorption were 1.5 decades off, mostly too high, which only just passes, but is no better than guessing one value for all. The 16 free-energy barriers to a first reaction on metals were 26% off, mostly too low, which misses (rev-vdW-DF2 was 26% off, mostly too low, and misses). The 14 free-energy barriers to a layer's decomposition on metals were 51% off, mostly too high, which misses, and is no better than guessing one value for all (rev-vdW-DF2 was 50% off, and misses). The worst was four times too high, in a perfect layer that left its fragments no free site, and 3 more layers gave no value. The 10 chances that a precursor reacts at a collision were 4.2 decades off, too high in 8, which misses, and is no better than guessing one value for all (rev-vdW-DF2 was 4.0 decades off, too high in 8, and misses). About half of those references are our estimates from the dose that saturates a face, whereas the calculation is for its best site. The 12 chances that H₂ or CH₄ reacts at a collision with a metal were 1.6 decades off, too high in 12, which passes (rev-vdW-DF2 was 1.0 decades off, too high in 10, and passes). The 43 full layers' densities were 27% off, which misses. On metals the outcome was right for 42 of 43 molecules that react on heating, and 18 of 27 that leave whole, which misses. Another 5 of its slowest cases hadn't ended. No rate was checked for a precursor of Mo, Ru or Hf, on a native oxide, or for any precursor on a layer. The SiO₂ slab isn't in its lowest form. The values here count from the slab as it was prepared, unless they say otherwise.", "definitions": "Energies are electronic ones, in eV, with no zero-point term. A binding energy, a top and a reaction energy count from the surface and the molecule apart, and are negative where they lie lower. A reaction's top is its highest saddle, or what stands in for one, and its products may lie higher still. Its barrier is that top above the whole molecule's bound state, as it's given. No barrier was searched between that state and the gas or a path's start, so the desorption barrier is taken as the binding's size. A reaction's values are those of the site where its path was followed, and its product may lie lower at another. A table of the fastest reaction's rates takes each method's own fastest at each temperature. But on a layer each reaction's way in from the gas was followed too, and gives the top where it's the harder step. A layer's loss counts from the intact layer, with any co-reactant apart. It's that of one of the better-held molecules, so a weaker one may go sooner, and the last ones later. A method that has no value for it is given r²SCAN+rVV10's in the fates. Those and the uptakes are a freshly dosed layer's, before any co-reactant. A star marks what is bound to the surface, and ·H a molecule or ligand that has taken up a hydrogen.", "rates": {"about": "Rates are by transition-state theory, from each named method's energies on r²SCAN+rVV10's structures, with a value for each temperature. The spread is the range of the methods' logarithms. rev-vdW-DF2 and optB88-vdW are close kin, so their agreement shows little. Gases are ideal, with their translation, rigid rotation, symmetry number and spin. Calculated vibrations are r²SCAN+rVV10's harmonic ones, of the whole molecule and of the surface's light atoms that it engages. A small imaginary one counts as real, and any under 50 cm⁻¹ is raised to that. Estimated vibrations come from a rule of ours, which turns a gas's rigid motions into soft vibrations and is fitted to calculated ones, so their prefactors are only typical ones. On 919 calculated states, most of them outside that fit, it misses the free energy's thermal part by 12% on average (about 13-fold in a rate at 280 °C), and by far more with bulky ligands, so it's shifted to match a like calculated state where there is one. For a bulky precursor that is bonded or reacting on an insulator's layer, that shift instead comes from fits of ours to how tightly its structure is held, made on about 4,000 calculated states. With each face left out in turn, they miss those states' thermal part by 5% on average (about threefold in a rate at 250 °C). They're less sure in the most crowded states, and at a top that is no saddle. On a conductor's layer the same fits are used, and are less sure, since they were made on insulators. They're corrected there by half of their mean miss on the clean face, for that precursor or else for others. Every site is taken to cover 0.2 nm², to match the calculated one, to ignore its neighbours and to trap each molecule that strikes it while it's empty. Desorption follows from that by detailed balance. “At once” marks a constant over kT/h, about 10¹³ s⁻¹, where this theory fails and no spread is given. A reaction's rate is how fast an unreacted site is converted for good, if that were its only reaction. A product can fall back until its by-product leaves, or until a further step uses it up, which is assumed to take a second. Only the time that a site spends unreacted is counted, so a rate can exceed that step's. A layer's group that leaves as a molecule counts as lost only once it's in the gas. An H atom that splits off an arriving molecule on a metal is assumed not to return. The rate includes the wait for a molecule, so it can't exceed the collisions, and methods that all reach that limit may still differ on the barrier. Tunnelling, other conformers and a weakly bound molecule's free gliding are left out, so the spread isn't the whole error. These are single steps on an ideal face, and not rates of growth.", "celsius": [150, 250, 350], "pressures_Pa": {"precursor": 10, "inhibitor": 100, "co-reactant": 100}}, "surfaces": {"Mo(110)": {"is": "bare Mo(110)", "work_function_eV": {"r²SCAN+rVV10": 4.74}}, "SiO₂": {"is": "amorphous SiO₂ with 4.1 OH per nm²", "note": "This is one patch of 1.5 nm² of one glass, whose sites differ from each other and from other patches'. It has strained small rings, and hollows about 5 Å deep.", "slab's_band_edges_from_the_vacuum_eV": {"r²SCAN+rVV10": {"highest_filled": -8.15, "lowest_empty": -1.93}, "HSE06-D3(BJ)": {"highest_filled": -9.09, "lowest_empty": -1.75}}}}, "precursor_on_the_clean_surfaces": {"Mo(110)": {"cell": "1.12 nm², 64 atoms before the gas, 3×3 k-points and 540 eV", "doubts": ["Some of these results are doubtful; see the notes after them."], "whole_molecule": {"held_by": "9 bonds between its C and the face's Mo, 4 bonds between its Mo and the face's Mo and 5 bonds between its O and the face's Mo", "shortest_distances_Å": {"its C to the face's Mo": 2.02, "its Mo to the face's Mo": 2.69, "its O to the face's Mo": 2.12}, "its_most_stretched_bond": "Mo–C, by 22%", "bader_charge_of_the_bound_molecule_e": -3.18, "binding_energy_eV": {"r²SCAN+rVV10": -5.35, "rev-vdW-DF2": -4.77, "optB88-vdW": -4.51, "spread": "0.84 eV (16%)"}, "vibrations": "calculated", "desorption": {"log10_prefactor_per_second_at_250_C": 20.0, "log10_rate_constant_per_second": {"r²SCAN+rVV10": [-44.3, -32.0, -23.7], "rev-vdW-DF2": [-37.4, -26.4, -19.0], "optB88-vdW": [-34.3, -23.9, -16.9], "spread": [10.0, 8.1, 6.8]}}}, "fastest_reaction_by_r²SCAN+rVV10_at_250_C": {"equation": "Mo(CO)₆ → Mo(CO)₅* + CO*", "doubts": ["Some of these results are doubtful; see the notes after them."], "sort": "scission of its Mo–CO bond", "lengths_at_its_top_Å": {"Mo–C, parting": 2.7}, "bader_charge_of_the_gas's_atoms_at_its_end_e": -3.06, "reaction_energy_eV": {"r²SCAN+rVV10": -5.92, "rev-vdW-DF2": -5.3, "optB88-vdW": -5.03, "spread": "0.89 eV (15%)"}, "vibrations": "calculated", "log10_prefactor_per_second_at_250_C": 12.5, "notes_on_the_results": {"doubts": ["One of its bonds parts where no saddle was located, so its saddle is that of another stage.", "Its reaction energy is that of a lower form of the product, to which no way was calculated."]}}, "notes_on_the_results": {"doubts": ["The bound molecule has a bond far longer than in the gas (Mo–C, by 22%), so it's only loosely called whole."]}}, "SiO₂": {"cell": "1.45 nm², 101 atoms before the gas, 1×1 k-points and 540 eV", "whole_molecule": {"held_by": "2 hydrogen bonds between its O and the face's H", "shortest_distances_Å": {"its O to the face's H": 1.9}, "bader_charge_of_the_bound_molecule_e": 0.0, "binding_energy_eV": {"r²SCAN+rVV10": -0.76, "rev-vdW-DF2": -0.64, "HSE06-D3(BJ)": -0.89, "ωB97M-V": -0.78}, "vibrations": "calculated", "desorption": {"log10_prefactor_per_second_at_250_C": 17.6, "log10_rate_constant_per_second": {"r²SCAN+rVV10": [9.9, 11.4, 12.3], "rev-vdW-DF2": [11.3, 12.5, "at once"], "optB88-vdW": [7.5, 9.5, 10.8], "HSE06-D3(BJ)": [8.3, 10.1, 11.3], "ωB97M-V": [9.6, 11.1, 12.2], "spread": [3.8, 3.0, null]}}}, "fastest_reaction_by_r²SCAN+rVV10_at_250_C": {"equation": "Mo(CO)₆ → Mo(CO)₅* + CO", "sort": "loss of its CO to the gas", "lengths_at_its_top_Å": {"Mo–C, parting": 3.02, "Mo–O, forming": 2.88}, "reaction_energy_with_the_by_product_in_the_gas_eV": {"r²SCAN+rVV10": 0.25, "rev-vdW-DF2": 0.41, "optB88-vdW": 0.06, "HSE06-D3(BJ)": 0.16, "ωB97M-V": 0.05, "spread": "0.36 eV (144%)"}, "desorption_barrier_of_the_by_product_eV": {"r²SCAN+rVV10": 0.11, "rev-vdW-DF2": 0.09, "optB88-vdW": 0.14, "HSE06-D3(BJ)": 0.12, "ωB97M-V": 0.11, "spread": "0.05 eV (45%)"}, "vibrations": "calculated", "log10_prefactor_per_second_at_250_C": 13.3}}}, "inhibitor_on_the_clean_surfaces": {"Mo(110)": {"cell": "1.54 nm², 88 atoms before the gas, 3×3 k-points and 540 eV", "doubts": ["Some of these results are doubtful; see the notes after them."], "whole_molecule": {"held_by": "3 bonds between its O and the face's Mo", "shortest_distances_Å": {"its O to the face's Mo": 2.22}, "its_most_stretched_bond": "P–O, by 5%", "bader_charge_of_the_bound_molecule_e": -0.27, "binding_energy_eV": {"r²SCAN+rVV10": -2.49, "rev-vdW-DF2": -2.13, "optB88-vdW": -2.28, "spread": "0.36 eV (14%)"}, "vibrations": "calculated", "desorption": {"log10_prefactor_per_second_at_250_C": 20.6, "log10_rate_constant_per_second": {"r²SCAN+rVV10": [-9.6, -3.8, 0.1], "rev-vdW-DF2": [-5.3, -0.3, 3.1], "optB88-vdW": [-7.1, -1.8, 1.8], "spread": [4.3, 3.5, 3.0]}}}, "fastest_reaction_by_r²SCAN+rVV10_at_250_C": {"equation": "OctPO₃H₂ → C₈H₁₈O₃P* + H*, by O–H scission", "doubts": ["Some of these results are doubtful; see the notes after them."], "sort": "scission of its O–H bond", "lengths_at_its_top_Å": {"O–H, parting": 1.22}, "bader_charge_of_the_gas's_atoms_at_its_end_e": -1.33, "reaction_energy_eV": {"r²SCAN+rVV10": -4.24, "rev-vdW-DF2": -3.74, "optB88-vdW": -3.92, "spread": "0.50 eV (12%)"}, "vibrations": "calculated", "log10_prefactor_per_second_at_250_C": 12.9, "notes_on_the_results": {"doubts": ["On its path the molecule comes near its periodic image, so the values include that contact.", "Its reaction energy is that of a lower form of the product, to which no way was calculated."]}}, "other_reactions": [{"equation": "OctPO₃H₂ → C₈H₁₈O₃P* + H*, by C–H scission", "r²SCAN+rVV10": {"reaction_energy_eV": -3.12}}], "notes_on_the_results": {"doubts": ["The bound molecule comes within 2.9 Å of its periodic image, so its energy includes that contact."]}}, "SiO₂": {"cell": "2.90 nm², 202 atoms before the gas, 1×1 k-points and 540 eV", "whole_molecule": {"held_by": "2 hydrogen bonds between its O and the face's H and 2 hydrogen bonds between its H and the face's O", "shortest_distances_Å": {"its O to the face's H": 1.68, "its H to the face's O": 1.87}, "bader_charge_of_the_bound_molecule_e": 0.05, "binding_energy_eV": {"r²SCAN+rVV10": -1.79, "rev-vdW-DF2": -1.69, "optB88-vdW": -2.03, "HSE06-D3(BJ)": -1.92, "ωB97M-V": -1.79, "spread": "0.34 eV (19%)"}, "vibrations": "calculated", "desorption": {"log10_prefactor_per_second_at_250_C": 21.3, "log10_rate_constant_per_second": {"r²SCAN+rVV10": [0.9, 4.8, 7.4], "rev-vdW-DF2": [2.1, 5.8, 8.3], "optB88-vdW": [-1.9, 2.5, 5.5], "HSE06-D3(BJ)": [-0.6, 3.6, 6.4], "ωB97M-V": [1.0, 4.9, 7.5], "spread": [4.0, 3.3, 2.8]}}}, "fastest_reaction_by_r²SCAN+rVV10_at_250_C": {"equation": "OH* + OctPO₃H₂ → C₈H₁₈O₃P* + H₂O", "sort": "condensation of its O–H with the face's O–H group", "lengths_at_its_top_Å": {"O–H, parting": 1.23, "Si–O, parting": 1.77, "H–O, forming": 1.17, "Si–O, forming": 1.81}, "reaction_energy_with_the_by_product_in_the_gas_eV": {"r²SCAN+rVV10": -1.22, "rev-vdW-DF2": -1.11, "optB88-vdW": -1.35, "HSE06-D3(BJ)": -1.31, "ωB97M-V": -1.23, "spread": "0.24 eV (20%)"}, "desorption_barrier_of_the_by_product_eV": {"r²SCAN+rVV10": 0.29, "rev-vdW-DF2": 0.12, "optB88-vdW": 0.2, "HSE06-D3(BJ)": 0.09, "ωB97M-V": 0.27, "spread": "0.20 eV (69%)"}, "vibrations": "calculated and estimated", "log10_prefactor_per_second_at_250_C": 11.8}, "other_reactions": [{"equation": "OctPO₃H₂ → C₈H₁₈O₃P* + H*, by O–H scission, opening one of the face's Si–O bonds", "r²SCAN+rVV10": {"reaction_energy_eV": -1.97}, "notes_on_the_results": {"doubts": ["At 250 °C its product mostly falls back.", "A path with a saddle 0.17 eV lower was passed over, for its poorer product or its other stages."]}}]}}, "inhibitor_layers": {"Mo(110)": {"form": "a layer of PC₈H₁₈O₃ from OctPO₃H₂, held by O–Mo bonds (OctPO₃H₂ → PC₈H₁₈O₃* + ½ H₂)", "molecules_in_the_cell": 9, "molecules_per_nm2": 5.9, "height_Å": 13.7, "bonds_to_the_face": {"O–Mo": {"for_each_molecule": 2.8, "mean_Å": 2.26}}, "share_of_the_face_hidden_from_above": 1.0, "widest_opening_from_above_Å": 0.0, "widest_opening_with_one_missing_Å": 0.3, "energy_of_adding_the_first_eV": {"r²SCAN+rVV10": -3.55, "optB88-vdW": -3.41}, "loss_by_heat": {"equation": "C₈H₁₈O₃P* → C₈H₁₈O₂P* + O*", "doubts": ["An acid's layer on a metal may also decompose by C–H scission, which wasn't searched, and so may go far sooner than this.", "Some of these results are doubtful; see the notes after them."], "reaction_energy_eV": {"r²SCAN+rVV10": 0.45, "rev-vdW-DF2": 0.35, "optB88-vdW": 0.42, "spread": "0.10 eV (22%)"}, "vibrations": "calculated and estimated", "log10_rate_of_crossing_its_top_per_molecule_per_second": {"r²SCAN+rVV10": [-5.1, -1.5, 0.9], "rev-vdW-DF2": [-4.0, -0.7, 1.6], "optB88-vdW": [-5.2, -1.7, 0.8], "spread": [1.2, 1.0, 0.8]}, "notes_on_the_results": {"doubts": ["By r²SCAN+rVV10 at 250 °C its product mostly falls back, so its rate of crossing is an upper limit on its decomposing by this path.", "In C₈H₁₈O₃P* → C₈H₁₈O₂P* + O* nothing was followed to the gas. Its products lie where the path ended, which may be far above their lowest places. So the molecule may decompose nearly as fast as it crosses that top."]}}, "loss_by_H₂": {"equation": "C₈H₁₈O₃P* + H₂ → OctPO₃H₂ + H*", "doubts": ["Some of these results are doubtful; see the notes after them."], "reaction_energy_with_the_by_product_in_the_gas_eV": {"r²SCAN+rVV10": 1.68, "rev-vdW-DF2": 1.16, "optB88-vdW": 1.8, "spread": "0.64 eV (38%)"}, "the_same_with_the_product_settled_to_a_lower_form_which_the_rates_do_not_use_eV": {"r²SCAN+rVV10": 1.52, "rev-vdW-DF2": 1.0, "optB88-vdW": 1.65, "spread": "0.65 eV (43%)"}, "vibrations": "calculated", "log10_rate_per_molecule_per_second": {"r²SCAN+rVV10": [-10.2, -7.5, -5.7], "rev-vdW-DF2": [-11.0, -8.2, -6.2], "optB88-vdW": [-12.1, -9.1, -7.0], "spread": [1.9, 1.6, 1.3]}, "notes_on_the_results": {"doubts": ["This is of H₂'s binding. No bound state of the whole molecule was found.", "The layer is crowded, in that its weakest molecule gains 1.6 eV less than a lone one in r²SCAN+rVV10. Any one molecule's loss can relieve that, so a fast loss may only thin the layer."]}}}, "SiO₂": {"form": "a layer of PC₈H₁₈O₃ from OctPO₃H₂, held by O–Si bonds, in place of some of the face's OH (OctPO₃H₂ + OH* → PC₈H₁₈O₃* + H₂O)", "molecules_in_the_cell": 6, "molecules_per_nm2": 4.1, "height_Å": 9.7, "bonds_to_the_face": {"O–Si": {"for_each_molecule": 1.2, "mean_Å": 1.67}}, "share_of_the_face_hidden_from_above": 1.0, "widest_opening_from_above_Å": 0.2, "widest_opening_with_one_missing_Å": 0.7, "energy_of_adding_the_first_eV": {"r²SCAN+rVV10": -1.18, "rev-vdW-DF2": -1.12, "optB88-vdW": -1.49, "HSE06-D3(BJ)": -1.34, "ωB97M-V": -1.28, "spread": "0.37 eV (31%)"}, "loss_by_H₂": {"equation": "C₈H₁₈O₃P* + H₂ → OctPO₃H₂ + H* (one of its paths)", "doubts": ["Some of these results are doubtful; see the notes after them."], "reaction_energy_with_the_by_product_in_the_gas_eV": {"r²SCAN+rVV10": 2.44, "rev-vdW-DF2": 1.98, "optB88-vdW": 2.52, "HSE06-D3(BJ)": 2.2, "ωB97M-V": 2.55, "spread": "0.57 eV (23%)"}, "vibrations": "calculated and estimated", "log10_rate_per_molecule_per_second": {"r²SCAN+rVV10": [-16.8, -11.0, -7.8], "rev-vdW-DF2": [-11.3, -7.8, -5.9], "optB88-vdW": [-17.7, -11.7, -7.7], "HSE06-D3(BJ)": [-13.9, -9.0, -6.6], "ωB97M-V": [-18.1, -12.2, -9.1], "spread": [6.8, 4.4]}, "notes_on_the_results": {"doubts": ["The layer is crowded, in that its weakest molecule gains 0.4 eV less than a lone one in r²SCAN+rVV10. Any one molecule's loss can relieve that, so a fast loss may only thin the layer."]}}}}, "precursor_on_a_full_layer": {"Mo(110)": {"note": "These take the layer as given, though r²SCAN+rVV10 doesn't show it to stay at 350 °C.", "cell": "1.54 nm², with 358 atoms in the slab and its layer, 2×2 k-points and a cutoff of 540 eV", "whole_molecule": {"held_by": "no bond or hydrogen bond, going by distances", "shortest_distances_Å": {"its O to an inhibitor's H": 2.6}, "height_of_its_Mo_above_the_undisturbed_layer's_highest_heavy_atom_Å": 3.9, "bader_charge_of_the_bound_molecule_e": -0.07, "binding_energy_eV": {"r²SCAN+rVV10": -0.38, "rev-vdW-DF2": -0.31, "optB88-vdW": -0.49, "spread": "0.18 eV (47%)"}, "vibrations": "estimated", "desorption": {"log10_rate_constant_per_second": {"r²SCAN+rVV10": ["at once", "at once", "at once"], "rev-vdW-DF2": ["at once", "at once", "at once"], "optB88-vdW": [11.9, 12.8, "at once"]}}}}, "SiO₂": {"cell": "1.45 nm², with 269 atoms in the slab and its layer, 1×1 k-points and a cutoff of 540 eV", "whole_molecule": {"held_by": "no bond or hydrogen bond, going by distances", "shortest_distances_Å": {"its C to an inhibitor's H": 2.58}, "height_of_its_Mo_above_the_undisturbed_layer's_highest_heavy_atom_Å": 0.5, "bader_charge_of_the_bound_molecule_e": -0.03, "binding_energy_eV": {"r²SCAN+rVV10": -0.51, "rev-vdW-DF2": -0.42, "optB88-vdW": -0.69, "HSE06-D3(BJ)": -0.52, "ωB97M-V": -0.56, "spread": "0.27 eV (53%)"}, "vibrations": "estimated", "desorption": {"log10_prefactor_per_second_at_250_C": 16.4, "log10_rate_constant_per_second": {"r²SCAN+rVV10": [11.7, 12.6, "at once"], "rev-vdW-DF2": [12.8, "at once", "at once"], "optB88-vdW": [9.5, 10.8, 11.7], "HSE06-D3(BJ)": [11.5, 12.5, 13.1], "ωB97M-V": [11.1, 12.1, 12.8], "spread": [3.3, null, null]}}}, "fastest_reaction_by_r²SCAN+rVV10_at_250_C": {"equation": "[C₈H₁₈O₃P]* + Mo(CO)₆ → [C₈H₁₈O₃P]Mo(CO)₅* + CO, where the inhibitor's group is in square brackets", "doubts": ["Its way in between the inhibitors wasn't followed all the way from the gas, and may have a higher point.", "Some of these results are doubtful; see the notes after them."], "sort": "an attack at a lone pair of the inhibitor's O", "lengths_at_its_top_Å": {"Mo–O, forming": 2.76}, "reaction_energy_with_the_by_product_in_the_gas_eV": {"r²SCAN+rVV10": 2.32, "rev-vdW-DF2": 2.57, "optB88-vdW": 2.23, "HSE06-D3(BJ)": 2.44, "ωB97M-V": 2.1, "spread": "0.47 eV (20%)"}, "desorption_barrier_of_the_by_product_eV": "The products lie under 0.1 eV higher apart than where the path ended, which may be a strained state.", "vibrations": "estimated", "log10_prefactor_per_second_at_250_C": 10.4, "notes_on_the_results": {"doubts": ["Other bonds changed too, or an inhibitor was pushed up, and the energies include that."]}}}}, "precursor_on_a_layer_with_one_molecule_missing": {"Mo(110)": {"note": "These take the layer as given, though r²SCAN+rVV10 doesn't show it to stay at 350 °C.", "cell": "1.54 nm², with 328 atoms in the slab and its layer, 2×2 k-points and a cutoff of 540 eV", "whole_molecule": {"held_by": "no bond or hydrogen bond, going by distances", "shortest_distances_Å": {"its C to an inhibitor's H": 2.72}, "height_of_its_Mo_above_the_undisturbed_layer's_highest_heavy_atom_Å": 2.2, "bader_charge_of_the_bound_molecule_e": -0.1, "binding_energy_eV": {"r²SCAN+rVV10": -0.59, "rev-vdW-DF2": -0.5, "optB88-vdW": -0.78, "spread": "0.28 eV (47%)"}, "vibrations": "estimated", "desorption": {"log10_prefactor_per_second_at_250_C": 16.4, "log10_rate_constant_per_second": {"r²SCAN+rVV10": [10.8, 11.9, 12.6], "rev-vdW-DF2": [11.7, 12.7, "at once"], "optB88-vdW": [8.5, 10.0, 11.0], "spread": [2.7, null]}}}, "notes_on_the_results": {"doubts": ["The search met a form of the layer that lies 0.57 eV below the one that it was given, and its energies count from that."]}}, "SiO₂": {"cell": "1.45 nm², with 241 atoms in the slab and its layer, 1×1 k-points and a cutoff of 540 eV", "whole_molecule": {"held_by": "no bond or hydrogen bond, going by distances", "shortest_distances_Å": {"its O to an inhibitor's H": 2.52}, "height_of_its_Mo_above_the_undisturbed_layer's_highest_heavy_atom_Å": 1.0, "bader_charge_of_the_bound_molecule_e": -0.03, "binding_energy_eV": {"r²SCAN+rVV10": -0.48, "rev-vdW-DF2": -0.43, "optB88-vdW": -0.7, "HSE06-D3(BJ)": -0.51, "ωB97M-V": -0.54, "spread": "0.27 eV (56%)"}, "vibrations": "estimated", "desorption": {"log10_prefactor_per_second_at_250_C": 16.4, "log10_rate_constant_per_second": {"r²SCAN+rVV10": [12.0, 12.9, "at once"], "rev-vdW-DF2": [12.6, "at once", "at once"], "optB88-vdW": [9.4, 10.7, 11.6], "HSE06-D3(BJ)": [11.7, 12.6, "at once"], "ωB97M-V": [11.3, 12.3, 13.0], "spread": [null, null]}}}, "other_reactions": [{"equation": "Mo(CO)₆ → Mo(CO)₅* + CO", "doubts": ["Some of these results are doubtful; see the notes after them."], "r²SCAN+rVV10": {"reaction_energy_with_the_by_product_in_the_gas_eV": 1.04}, "notes_on_the_results": {"doubts": ["Its saddle wasn't followed down to the reactants and the products.", "The search met a form of the layer that lies 0.26 eV below the one that it was given, and its energies count from that."]}}], "notes_on_the_results": {"doubts": ["The search met a form of the layer that lies 0.29 eV below the one that it was given, and its energies count from that."]}}}, "comparison": {"about": "These are calculated steps on ideal slabs, and no forecast of whether or where a film grows, even where the methods agree. A rule that we built on such steps called 22 of 50 published cases of selective deposition rightly (44%), where always saying “no selectivity” gets 25. What follows comes from the same states as the rates above. The precursor's uptake is how often an empty site gains it for at least a second. Where the bound molecule stays that long, every collision is assumed to count, less any that a calculated saddle before that state turns back. Otherwise it's the collisions times the chance of its likeliest reaction that leaves its central atom there. It has a range where a product can fall back or carry that atom off, or where the whole molecule, if it ignored its neighbours, would fill most sites but leaves within a second, as the further step that uses that state up takes a second or no time. Where r²SCAN+rVV10 has a by-product leave within that second, its calculated exit is the further step, and gives no range. By our own criterion the inhibitor stays where a lone molecule takes the layer's form within 100 s at 100 Pa, and then can't return to the gas within a second. A form that loses an H to a metal, or an acidic one to a bare metallic nitride's N or a metal's adsorbed O (whose hop to the metal is assumed), stays instead unless it's over 0.2 eV uphill in free energy, with that H adsorbed or gone as H₂ at 0.1 Pa, and always where we lack the H's energy. The layer is then taken to be complete, unless heat removes one of its molecules, or takes one over the top of a scission on a metal (other than a β hydrogen's), within a second, which may only thin it, and the precursor then has no rate. Nor has it where a form that wouldn't last crosses such a top, or loses one of two fragments other than H, sooner than it returns to the gas. Otherwise, where no form stays the surface is taken to be clean, though a few molecules may still break there, and where only another form does, whose layer wasn't calculated, the precursor has no rate. A layer is full by our own cut-off on what a further molecule gains, and a missing molecule's site is as it was before the inhibitor came. Further bonds, cross-links and reactions of a molecule's leftover ligands are left out, and only a few sorts of loss were searched. A form that has given off a by-product is assumed not to return, though on a hydroxylated oxide it might, by taking a neighbouring OH's proton.", "the_inhibitor's_fate": {"Mo(110)": {"note": "These leave out a possible way of decomposing, which wasn't searched.", "r²SCAN+rVV10": ["stays", "stays", "thins or decomposes"], "rev-vdW-DF2": ["stays", "stays", "thins or decomposes"], "optB88-vdW": ["stays", "stays", "thins or decomposes"]}, "SiO₂": {"note": "These leave out its decomposition, which has no calculated rate.", "r²SCAN+rVV10": ["stays", "stays", "stays"], "rev-vdW-DF2": ["stays", "stays", "stays"], "optB88-vdW": ["stays", "stays", "stays"], "ωB97M-V": ["stays", "stays", "stays"]}}, "log10_of_the_precursor's_uptake_on_Mo(110)_over_that_on_SiO₂": {"without the inhibitor": {"r²SCAN+rVV10": [9.9, 8.8, 8.1], "rev-vdW-DF2": [11.6, 10.3, 9.3], "optB88-vdW": [7.1, 6.6, 6.2], "spread": [4.5, 3.7, 3.1]}}, "at_250_C": {"the inhibitor": "By r²SCAN+rVV10, on Mo(110) the inhibitor stays, and on SiO₂ it stays. On Mo(110) heat breaks up a better-held molecule of the layer in very roughly 10^2 s (C₈H₁₈O₃P* → C₈H₁₈O₂P* + O*, +0.5 eV), though its fragments may rejoin. What that leaves can differ from the calculated gap. On Mo(110) the layer may decompose far sooner than calculated, by a scission that wasn't searched. On SiO₂ no rate is given for the layer's loss by heat. The film's own surface is like Mo(110), so in this model further doses of the inhibitor would fare on the film as they do there.", "without the inhibitor": "By r²SCAN+rVV10, on Mo(110) the precursor binds by 5.4 eV and stays, and is assumed to be taken up at every collision, which is an upper limit, as any barrier on its way in is left out. On Mo(110) its bound state already has a bond far longer than in the gas, and so is partly reacted. On SiO₂ the precursor is taken up by reacting (Mo(CO)₆ → Mo(CO)₅* + CO), at about 10^-5 s⁻¹. Its calculated uptake is at least tenfold faster on Mo(110) by all 3 methods."}}, "run_times": {"about": "Measured hours of all the calculations that this pair draws on, most of which other records share. A card is a GPU.", "programs": ["dft", "dft", "PET-MAD-S 1.6.0", "dft-python", "simple-dftd3 1.7"], "r²SCAN+rVV10": {"core_hours": 3607.93}, "rev-vdW-DF2": {"core_hours": 296.12}, "optB88-vdW": {"core_hours": 314.2}, "HSE06-D3(BJ)": {"core_hours": 146.15, "card_hours": 0.03}, "ωB97M-V": {"core_hours": 443.18, "card_hours": 0.09}, "searches, and other runs": {"core_hours": 1997.88, "card_hours": 0.35}}}